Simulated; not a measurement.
{"formula": "ZnIn2Se2S2", "space_group": "P1", "property": "point defect", "of": {"defect": "Li on Zn's site"}, "method": {"name": "DD-RSH-CAM supercell at one k-point, with the atoms held where r²SCAN+rVV10 left them after a search in PBEsol, and corrected for its size", "program": "VASP 6.6.1, with our DFT code for the band gap and the permittivities, and pydefect 0.10.1 for the correction", "known_error": "Four deep acceptors' levels were 0.4 to 1.2 eV deeper than measured."}, "notes": ["Charges from +1 to −1 were calculated, in a supercell of 49 atoms whose images lie 10.5 Å apart. There, at one mean-value k-point, away from Γ, VASP relaxed ten defect structures with PBEsol, and then, with r²SCAN+rVV10, the best at each charge that the defect held. A relaxation stops, often at its first step in the second functional, once it is predicted to gain under 4 meV more in the first or 8 meV in the second, and that gain is counted. One that runs out of steps may have up to 50 meV left. The size correction (after Kumagai and Oba) uses a static permittivity of 9.3 to 10.2 by axis.", "VASP then ran DD-RSH-CAM on four of the defect's structures and on the perfect cell, with the atoms held. Those are the states that were stable in r²SCAN or might become so, and the hybrid hasn't tested any other charge. The valence-band top is the perfect cell's highest level, moved by r²SCAN's step from its k-point to the true top, and the gap of 2.6 eV is DD-RSH-CAM's by our DFT code. DD-RSH-CAM's share of exact exchange falls from 100% at short range to 16% at long range, which is the inverse of the crystal's electronic permittivity, and is half way between at 0.4 Å.", "This Li has no valence electron left to give once the defect's charge is −1, so at +1 the further holes are on the host's atoms. Only the nearest neighbours are listed, so longer bonds may be left out.", "The remaining notes are on the crystal's structure and ground state.", "The gap in r²SCAN+rVV10 is typically 20 to 30% too narrow, by our tests."], "caution": "Some of these results are doubtful; see the notes after them.", "structure": {"cell": {"a": 5.554, "b": 5.603, "c": 6.878, "alpha": 113.34, "beta": 113.83, "gamma": 89.97}, "sites": [["Zn", "1a", 0, 0, 0], ["In", "1a", 0.5019, 0.4864, 0.0034], ["In", "1a", 0.7421, 0.2404, 0.5018], ["Se", "1a", 0.1322, 0.6447, 0.7328], ["Se", "1a", 0.9236, 0.8591, 0.2698], ["S", "1a", 0.3499, 0.3689, 0.2528], ["S", "1a", 0.6189, 0.0925, 0.7507]], "relaxed_in": "r²SCAN+rVV10", "starting_structure": "a calculated one from the Open Quantum Materials Database"}, "values": {"host_band_gap_eV": 2.62, "stable_charges": [1, 0, -1], "further_charges_may_be_stable": true, "transition_levels": [{"charges": "+1/0", "above_valence_band_eV": 0.35, "below_conduction_band_eV": 2.27}, {"charges": "0/-1", "above_valence_band_eV": 0.47, "below_conduction_band_eV": 2.15}]}, "ground_state": {"method": "r²SCAN+rVV10", "program": "our DFT code", "energy_above_hull_meV_per_atom": 18, "magnetic_order": "none"}, "notes_on_the_results": {"notes": ["As the Fermi level rises through the gap, the defect's charge goes from +1 to 0, then −1. (+1/0) lies 0.35 eV above the valence-band top and 2.27 eV below the conduction-band bottom. (0/−1) lies 0.47 eV above the valence-band top and 2.15 eV below the conduction-band bottom.", "Counting from the valence-band top, the study from r²SCAN+rVV10's energies, in HSE06's gap of 2.2 eV, has (0/−1) at 0.41 eV. That puts (0/−1) 1.77 eV below HSE06's conduction-band bottom. That study's energy at a charge of 0 isn't plain r²SCAN's, whose self-interaction tends to spread a carrier. The trapped hole's energy is taken from its orbital, as calculated in the same structure without that carrier.", "At a charge of −1, it has 2 S at 2.40 Å and 2 Se at 2.54 Å, where Zn had 2 S at 2.34 Å and 2 Se at 2.46 Å. At a charge of 0, with one unpaired electron and 61% of the atoms' spin on one Se, it has 2 S at 2.34 Å and 2 Se at 2.53 to 2.62 Å, where Zn had 2 S at 2.34 Å and 2 Se at 2.46 Å, and lies 0.4 Å off the site. At a charge of +1, it has 2 S at 2.36 to 2.43 Å and 2 Se at 2.40 Å, where Zn had 2 S at 2.34 Å and 2 Se at 2.46 Å, and lies 0.6 Å off the site, and 2 S atoms have moved 0.9 to 1.0 Å off their sites, and two S have formed a bond of 2.09 Å.", "With self-interaction taken out, the study in r²SCAN traps a hole 0.41 eV from the valence-band top, at a charge of 0. Methods can differ by half an eV or more on such a carrier, even on one structure.", "No starting structure put a second hole into the first one's distortion, so a state with two may lie lower than any here, which would deepen its level or add one.", "The charge 0 is stable by only 0.06 eV, which is within this method's error, so it may not be stable at all."]}, "run_times": {"this_property": ["Our DFT code, r²SCAN DFPT permittivity and Born charges with their ground state (7 atoms, 96 k-points, 294-point k-mesh for the density and further k-points of its own for the field's response): 67 s on 16 vCPUs (AMD EPYC).", "Our DFT code, RPA@r²SCAN dielectric matrix at one q-point with its ground state (7 atoms, 4 k-points, 736 empty bands, 150 eV screening cutoff): 31 s on 16 vCPUs (Intel Xeon).", "Our DFT code, DD-RSH-CAM single point (7 atoms, 4×4×4 k-mesh): 70 s on 16 vCPUs (Intel Xeon).", "Our DFT code, r²SCAN single point (7 atoms, 4×4×4 k-mesh): 13 s on 4 vCPUs (AMD EPYC).", "Our DFT code, r²SCAN single point (7 atoms, 294 k-points): 16 s on 16 vCPUs (AMD EPYC).", "Our DFT code, r²SCAN single point with band energies (7 atoms, 4×4×4 k-mesh, bands at 202 k-points): 14 s on 16 vCPUs (AMD EPYC).", "Our DFT code, r²SCAN single point with band energies (7 atoms, 4×4×4 k-mesh, bands at 7 k-points): 12 s on 4 vCPUs (AMD EPYC).", "Our DFT code, HSE06 single point (7 atoms, 4×4×4 k-mesh): 50 s on 16 vCPUs (AMD EPYC).", "Our DFT code, r²SCAN single point with band energies (7 atoms, 150 k-points, bands at 4 k-points): 27 s on 4 vCPUs (Intel Xeon).", "Our DFT code, r²SCAN DFPT Γ-point phonons, permittivity and Born charges with their ground state (7 atoms, 96 k-points, 294-point k-mesh for the density and further k-points of its own for the field's response): 85 s on 16 vCPUs (AMD EPYC).", "pydefect, finite-size charge corrections, 17 runs: 2 to 4 s each on 4 vCPUs, summing to 39 s.", "Its runs, timed or not, include those on the perfect crystal, and the semilocal search for the defect's structures."]}}